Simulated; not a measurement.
{"formula": "Ru4Ga3Ge", "space_group": "Pmmm", "property": "electric field gradients and quadrupole couplings", "method": {"name": "r²SCAN", "program": "dft", "known_error": "In our tests on 74 crystals, 83 quadrupole couplings of various elements lay typically 10% from the measured ones, and within 25% four times in five, though small ones can be far off."}, "notes": ["The gradients are for atoms at rest. Vzz is the tensor's principal value of largest size. A coupling is the size of eQVzz/h, for the isotope's tabulated quadrupole moment Q (Stone, IAEA, INDC(NDS)-0833, 2021). A site's number counts its element's sites in the structure's order."], "caution": "Some of these results are doubtful; see the notes after them.", "structure": {"cell": {"a": 3, "b": 4.242, "c": 8.482}, "sites": [["Ru", "1a", 0, 0, 0], ["Ru", "1c", 0, 0, 0.5], ["Ru", "2r", 0, 0.5, 0.258], ["Ga", "1f", 0.5, 0.5, 0], ["Ga", "2s", 0.5, 0, 0.2459], ["Ge", "1h", 0.5, 0.5, 0.5]], "relaxed_in": "r²SCAN", "starting_structure": "a calculated one from the Alexandria database"}, "values": {"sites": {"Ru1": {"Vzz_1e21_V_per_m2": -1.6, "asymmetry": 0.58, "isotope": "101Ru", "quadrupole_coupling_size_MHz": 17.8, "highest_NQR_line_MHz": 5.05}, "Ru2": {"Vzz_1e21_V_per_m2": -1.52, "asymmetry": 0.89, "isotope": "101Ru", "quadrupole_coupling_size_MHz": 16.9, "highest_NQR_line_MHz": 4.55}, "Ru3": {"Vzz_1e21_V_per_m2": -1.11, "asymmetry": 0.28, "isotope": "101Ru", "quadrupole_coupling_size_MHz": 12.3, "highest_NQR_line_MHz": 3.63}, "Ga1": {"Vzz_1e21_V_per_m2": -1.7, "asymmetry": 0.72, "Vzz_axis": "along b", "isotope": "69Ga", "quadrupole_coupling_size_MHz": 7.02, "highest_NQR_line_MHz": 3.8}, "Ga2": {"Vzz_1e21_V_per_m2": -0.8, "asymmetry": 0.23, "Vzz_axis": "along a", "isotope": "69Ga", "quadrupole_coupling_size_MHz": 3.3, "highest_NQR_line_MHz": 1.67}, "Ge": {"Vzz_1e21_V_per_m2": -2.81, "asymmetry": 0.06, "isotope": "73Ge", "quadrupole_coupling_size_MHz": 13.3, "highest_NQR_line_MHz": 2.22}}}, "ground_state": {"method": "r²SCAN", "program": "dft", "energy_above_hull_meV_per_atom": 2, "magnetic_order": "none"}, "notes_on_the_results": {"notes": ["By Löwdin's projections, Ga1's p orbital along the axis of Vzz holds 0.72 electrons, and the two across it 0.71 each on average; Ga2's p orbital along the axis of Vzz holds 0.73 electrons, and the two across it 0.72 each on average. These counts move charge from anions to cations, so they compare only between sites with like neighbours, and to about 0.03 electron. In our tests an imbalance of under 0.2 electron followed the gradient poorly.", "At Ru1, Ru2, Ru3 and Ge, a coarser mesh of k-points may change the gradient by up to a quarter, or by 0.04 × 10²¹ V/m² where it is small.", "Where the asymmetry is near 1, Vzz's sign and axis say little."]}, "run_times": {"this_property": ["r²SCAN single point with electric field gradients, 2 runs (8 atoms): 16 s (3,528 k-points) and 16 s (1,728 k-points) on 16 vCPUs (AMD EPYC).", "r²SCAN single point (8 atoms, 768 k-points): 31 s on 4 vCPUs (AMD EPYC).", "Together these used 11 vCPU-minutes."]}}